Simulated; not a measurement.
{"formula": "CaGe(BO3)2", "space_group": "R-3", "property": "point defect", "of": {"defect": "Ge on B's site"}, "method": {"name": "r²SCAN supercell at one k-point, searched from several starting structures in PBEsol, corrected for its size, and set against HSE06's band edges", "program": "VASP 6.6.1, with our DFT code for the band edges and the permittivity, and pydefect 0.10.1 for the correction"}, "notes": ["Charges from +1 to −1 were calculated, in a supercell of 110 atoms whose images lie 10.8 Å apart. There, at one mean-value k-point, away from Γ, VASP relaxed ten defect structures with PBEsol, and then, with r²SCAN, the best at each charge that the defect held. A relaxation stops, often at its first step in the second functional, once it is predicted to gain under 4 meV more in the first or 8 meV in the second, and that gain is counted. One that runs out of steps may have up to 50 meV left. The size correction (after Kumagai and Oba) uses a static permittivity of 7.5 to 9.4 by axis.", "The remaining notes are on the crystal's structure and ground state.", "The gap in r²SCAN is typically 20 to 30% too narrow, by our tests."], "caution": "Some of these results are doubtful; see the notes after them.", "structure": {"cell": {"a": 4.708, "c": 15.637}, "sites": [["Ca", "3a", 0, 0, 0], ["Ge", "3b", 0, 0, 0.5], ["B", "6c", 0, 0, 0.2335], ["O", "18f", 0.0207, 0.4013, 0.9042]], "relaxed_in": "r²SCAN", "starting_structure": "a calculated one, made by putting other elements into a structure from the Materials Project or the Crystallography Open Database and relaxing it with the learned potential PET-OMat"}, "values": {"host_band_gap_eV": 6.7, "stable_charges": [1, -1], "transition_levels": [{"charges": "+1/-1", "above_valence_band_eV": 4.79, "below_conduction_band_eV": 1.91}], "formation_energy_with_fermi_level_at_valence_band_top_eV": {"+1": -2.24, "0": 2.69, "-1": 7.35}, "formation_energy_with_fermi_level_in_mid_gap_eV": 1.11, "growth_for_these_energies": {"favours_the_defect": "most", "chemical_potentials_from_elements_at_0_K_eV": {"Ge": 0.0, "B": -2.45}, "in_equilibrium_with": ["the phases into which the crystal would decompose, in its place", "elemental Ge", "solid GeO₂ from the Materials Project", "solid Ca₂B₆O₁₁ from the Materials Project", "solid Ca₁₀Ge₁₆B₆O₅₁ from the Materials Project"]}, "opposite_growth": {"chemical_potentials_from_elements_at_0_K_eV": {"Ge": -3.25, "B": -4.89}, "in_equilibrium_with": ["the phases into which the crystal would decompose, in its place", "O₂ gas at 1000 K and 1 bar", "solid GeO₂ from the Materials Project", "solid Ca₂B₆O₁₁ from the Materials Project", "solid Ca₁₀Ge₁₆B₆O₅₁ from the Materials Project"], "adds_to_formation_energy_eV": 0.81}, "capture_of_a_carrier": {"charge_before": -1, "captures": "hole", "zero_phonon_line_eV": 4.66, "relaxation_energy_eV": 1.57, "mean_phonon_energy_meV": 65, "huang_rhys_factor": null, "classical_barrier_to_nonradiative_capture_eV": 1.52, "emission_peak_if_radiative_eV": 3.09, "emission_width_at_300_K_eV": 0.82}}, "ground_state": {"method": "r²SCAN", "program": "our DFT code", "energy_above_hull_meV_per_atom": 6, "magnetic_order": "none"}, "notes_on_the_results": {"notes": ["Aligned by the mean electrostatic potential, HSE06's valence-band top lies 0.87 eV below r²SCAN's, and its conduction-band bottom 0.34 eV above r²SCAN's, whose gap is 5.49 eV with the supercell's settings. Unless it is said below, a deep level stays put while those edges move, so its depth changes by that edge's shift.", "The level (+1/−1) takes more than one electron at once (negative U), and there the charge 0 lies 0.14 eV higher.", "At a charge of +1, it has 6 O at 1.78 to 2.07 Å, where B had 3 O at 1.38 Å, and lies 0.7 Å off the site. At a charge of −1, it has 3 O at 1.84 Å, where B had 3 O at 1.38 Å, and lies 0.8 Å off the site.", "These energies put the crystal 6 meV per atom above its competing phases of other formulas, which is within the functional's error, so it is taken as level with them, which narrows the chemical potentials' range or fixes them.", "At a charge of −1 the defect can capture a hole from the valence-band top, which frees 4.66 eV. The atoms then move, by 12.6 amu^½ Å in mass-weighted distance, and give 1.57 eV to phonons, so the emission peaks at 3.09 eV. Of that relaxation, 0.38 eV is the correction for the cell's size, mostly for the ions' polarisation beyond it. The motion and its forces are only those within the cell. By the forces that set off that motion, the phonons' mean energy is 65 meV, and so the Huang–Rhys factor is 24. That makes the band 0.75 eV wide at half its height in the cold, and 0.82 eV at 300 K. The two states' parabolas cross 1.5 eV up, which is the classical barrier to capture without light. Any error in HSE06's gap passes into these energies. This capture is at the level (0/−1), 4.66 eV above the valence-band top and 2.05 eV below the conduction-band bottom. That isn't among the levels above, since the state at a charge of 0 misses being stable by 0.14 eV where it comes nearest. In that state, with one unpaired electron and 47% of the atoms' spin on one Ge, it has 3 O at 1.81 Å, where B had 3 O at 1.38 Å, and lies 0.6 Å off the site. Stiff modes rule the phonons' mean energy, and far softer ones the atoms' motion, so that Huang–Rhys factor can't be trusted. The hole is taken from its band's edge, though by this method it first traps itself in this crystal, by 0.85 eV, which would lower the zero-phonon line by as much. In our tests in GaN, this method's emission peaks were 0.15 to 0.9 eV too low.", "O₂ is taken as no richer than at 1000 K and 1 bar, and all else is at 0 K. With the Fermi level less than 2.24 eV above the valence-band top its energy is below zero, so it would form until it had pushed the Fermi level back. The supercell's shape and volume were held, and the strain around this Ge reaches its images, so the formation energies may be too high or too low.", "Only the nearest neighbours are listed, so longer bonds may be left out. HSE06 often makes so wide a gap too narrow, by a few tenths of an eV or, in the widest, by over 2 eV, so levels may lie further from one edge or both than is given, and one just inside the true gap may be missed. The edges' error also passes into the formation energies of charged states, and of those with a shallow or localised carrier."], "on_the_method": {"known_error": "This sort of defect wasn't checked systematically, but donors' levels deeper than 0.1 eV were 0.4 eV from measured ones on average, and anion vacancies' 0.6 eV; formation energies were 0.5 eV off for Schottky and Frenkel pairs, nearly all in halides, and a like calculation of neutral oxygen vacancies was 0.8 eV off."}}, "run_times": {"this_property": ["Our DFT code, r²SCAN single point (10 atoms, 100 k-points): 3 s on 4 vCPUs (Intel Xeon 6975P-C).", "Our DFT code, HSE06 single point with band energies (10 atoms, 4×4×4 k-mesh, bands at 1 k-point): 20 s on 16 vCPUs (Intel Xeon).", "Our DFT code, r²SCAN single point with band energies (10 atoms, 196 k-points, bands at 4 k-points): 4 s on 4 vCPUs (AMD EPYC).", "Our DFT code, r²SCAN DFPT Γ-point phonons, permittivity and Born charges with their ground state (10 atoms, 100 k-points, further k-points of its own for the field's response): 17 s on 4 vCPUs (Intel Xeon 6975P-C).", "pydefect, finite-size charge corrections, 10 runs: 2 to 4 s each on 4 vCPUs (AMD EPYC), summing to 29 s.", "Its runs, timed or not, include those on the perfect crystal, and any on an element, but not those behind its hull of competing phases."]}}